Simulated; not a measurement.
{"formula": "Na2CeNpSe4", "space_group": "P2/m", "property": "Mössbauer parameters", "of": {"nucleus": "237Np"}, "method": {"name": "r²SCAN+rVV10", "program": "dft", "known_error": "In our tests its isomer shifts missed 6 measured ones by 6 mm/s on average, of a range of 92."}, "notes": ["The parameters are for atoms at rest. They are calculated with harder PAW data than usual. Velocities are for the γ ray of 59.54 keV. The coupling is eQVzz, for the ground level's tabulated quadrupole moment Q of +3886 mb (Stone, IAEA, INDC(NDS)-0833, 2021).", "The isomer shift is against NpAl₂, from the density at the nucleus by a straight line that is fitted to the measured shifts of 6 sites. So few sites, of which only one is in a metal, make the known error itself unsure. The one of Np(VI) was missed by 16 mm/s when it was left out of the fit. We haven't compared this nucleus's calculated couplings with measured ones.", "Spin–orbit coupling is left out, which can move the gradients at and beside Ce and Np. In our tests it moved some heavy elements' by next to nothing, and Bi's in Bi₂Se₃ by over half.", "The gradients are those of the magnetic state, whose order, uneven filling of the orbitals or slight distortion can give a site a gradient or an asymmetry that the structure's symmetry forbids.", "The remaining notes are on the crystal's structure and ground state.", "r²SCAN leaves the 4f electron of trivalent Ce at the Fermi level, which can make an insulator a metal. A partly filled 4f shell has several states in r²SCAN, and a calculation can end in one that is up to 0.1 eV per atom above the lowest.", "A partly filled 5f shell has several states in r²SCAN, and a calculation can end in one that is up to 0.1 eV per atom above the lowest, with another gap and another ranking of the magnetic orders.", "The ground state's moments on neptunium are the spins alone, without the orbital moments that spin–orbit coupling brings. The real moments on neptunium, and their order, may be quite different, or they may vanish.", "r²SCAN puts the filled 5f levels of neptunium too high and the empty ones too low, so the real gap may be much wider than r²SCAN's.", "r²SCAN+rVV10 can choose the wrong magnetic order, or give one to a crystal that really has none."], "structure": {"cell": {"a": 7.401, "b": 4.271, "c": 7.265, "beta": 109.84}, "sites": [["Na", "1a", 0, 0, 0], ["Na", "1e", 0.5, 0.5, 0], ["Ce", "1f", 0, 0.5, 0.5], ["Np", "1g", 0.5, 0, 0.5], ["Se", "2m", 0.2494, 0, 0.74], ["Se", "2n", 0.2564, 0.5, 0.2617]], "relaxed_in": "r²SCAN+rVV10", "starting_structure": "a calculated one from the Alexandria database"}, "values": {"sites": {"Np": {"isomer_shift_mm_per_s": 23, "quadrupole_coupling_mm_per_s": null}}}, "ground_state": {"method": "r²SCAN+rVV10", "program": "dft", "energy_above_hull_meV_per_atom": 0, "magnetic_order": "antiferromagnetic"}, "notes_on_the_results": {"notes": ["At Np the calculation gives a quadrupole coupling eQVzz of +18.77 mm/s, from Vzz = +9.59 at 55° to its shortest bond (to Se) and η = 0.01, with Vzz in 10²¹ V/m².", "No quadrupole coupling is given as a value, since the f shell may be partly filled, and this calculation can't be relied on for which of its orbitals are filled.", "No hyperfine field is given, since at Np it usually comes mostly from the 5f electrons' orbital moment, which needs spin–orbit coupling."]}, "run_times": {"this_property": ["r²SCAN+rVV10 single point with electric field gradients, with its SCF unconverged (16 atoms, 100 k-points, spin-polarised, 800 eV cutoff): 22 min on 16 vCPUs (Intel Xeon).", "r²SCAN+rVV10 single point with electric field gradients (16 atoms, 100 k-points, spin-polarised, 800 eV cutoff): 16 min on 32 vCPUs (Intel Xeon).", "Together these used 14 vCPU-hours."]}}